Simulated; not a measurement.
{"formula": "BaVSi2O7", "space_group": "Cmcm", "property": "electronic permittivity and Born charges", "method": {"name": "HSE06 perturbation theory, with the ions held, on the structure from r²SCAN+U (U = 1 eV on V), in its magnetic order and averaged over that order's domains", "program": "dft", "known_error": "In our tests of HSE06 on 15 magnetic insulators, beside four in which it gave no value or didn't finish, the electronic permittivity was typically 6% from the measured one, and no crystal's mean error was much over 10%, except in two compounds of Eu, whose values were 20 and 51% too high."}, "notes": ["The indices and the reflectance, at normal incidence, hold well below the gap and above the vibrations, and the polarisability is by Clausius and Mossotti's relation. A single permittivity is a mean over directions, and the single index and the reflectance follow from the mean electronic permittivity. The principal indices are listed lowest first, and the birefringence is their spread.", "Tensors have x along a and y in the plane of a and b, and a Born tensor is that of the atom at its site's listed position, with a row for each direction of the field. An element's sites are numbered in the structure's order.", "The structure's stability wasn't tested in HSE06.", "The remaining notes are on the crystal's structure and ground state.", "The crystal's relaxation began in space group Ama2 with 22 atoms in the primitive cell, and ended within 0.03 Å of the higher symmetry of space group Cmcm.", "r²SCAN+U can choose the wrong magnetic order, or give one to a crystal that really has none.", "A U can give moments to a compound with one d electron that really has none, as it does the metal SrVO₃, and VO₂, whose ions really pair."], "structure": {"cell": {"a": 5.357, "b": 15.298, "c": 7.099}, "sites": [["Ba", "4c", 0, 0.2933, 0.25], ["V", "4c", 0, 0.6047, 0.25], ["Si", "8f", 0, 0.1038, 0.5237], ["O", "4a", 0, 0, 0], ["O", "4c", 0, 0.5003, 0.25], ["O", "4c", 0, 0.869, 0.25], ["O", "16h", 0.2498, 0.1472, 0.0624]], "relaxed_in": "r²SCAN+U (U = 1 eV on V)", "starting_structure": "a calculated one from the Materials Project"}, "values": {"electronic_permittivity": 2.97, "refractive_index": 1.72, "principal_refractive_indices": [1.718, 1.719, 1.733], "birefringence": 0.015, "reflectance_below_the_gap": 0.071, "electronic_polarisability_Å3_per_formula_unit": 13.8, "electronic_permittivity_tensor": [[3.0, 0, 0], [0, 2.96, 0], [0, 0, 2.95]], "born_charges_e": [{"site": "Ba", "mean": 2.79, "tensor": [[2.52, 0, 0], [0, 2.99, 0], [0, 0, 2.85]]}, {"site": "V", "mean": 3.22, "tensor": [[3.62, 0, 0], [0, 2.8, 0], [0, 0, 3.23]]}, {"site": "Si", "mean": 3.4, "tensor": [[3.57, 0, 0], [0, 3.16, -0.1], [0, -0.19, 3.47]]}, {"site": "O1", "mean": -1.75, "tensor": [[-1.18, 0, 0], [0, -2.93, 0.04], [0, 0.11, -1.14]]}, {"site": "O2", "mean": -1.23, "tensor": [[-0.75, 0, 0], [0, -2.25, 0], [0, 0, -0.68]]}, {"site": "O3", "mean": -2.02, "tensor": [[-1.6, 0, 0], [0, -1.24, 0], [0, 0, -3.22]]}, {"site": "O4", "mean": -1.95, "tensor": [[-2.44, -0.01, -0.56], [0.02, -1.42, 0.11], [-0.59, 0.06, -1.99]]}]}, "measured": ["Measured on BaVSi2O7 (suzukiite): refractive index 1.739 (at 589 nm, single value)."], "ground_state": {"method": "r²SCAN+U", "program": "dft", "energy_above_hull_meV_per_atom": 0, "magnetic_order": "antiferromagnetic"}, "run_times": {"this_property": ["HSE06 single point (44 atoms, 12 k-points, spin-polarised): 7.3 min on 16 vCPUs (AMD EPYC).", "HSE06 DFPT permittivity and Born charges with their ground state (44 atoms, 12 k-points, spin-polarised): 35 min on 32 vCPUs (AMD EPYC).", "Together these used 21 vCPU-hours."]}}